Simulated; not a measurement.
{"formula": "Nb4Co2N", "space_group": "Fd-3m", "property": "electric field gradients and quadrupole couplings", "method": {"name": "r²SCAN", "program": "dft", "known_error": "In our tests on 74 crystals, none a known magnet or with a U, 83 quadrupole couplings lay typically 10% from the measured ones, but small ones can be far off, and in four salts with nearly degenerate d orbitals Fe's Mössbauer splittings were mostly 1.6 to 3 times too large."}, "notes": ["The gradients are for atoms at rest. Vzz is the tensor's principal value of largest size. A coupling is the size of eQVzz/h, for the isotope's tabulated quadrupole moment Q (Stone, IAEA, INDC(NDS)-0833, 2021). A site's number counts its element's sites in the structure's order.", "The gradients are those of the magnetic state, whose order, uneven filling of the orbitals or slight distortion can give a site a gradient or an asymmetry that the structure's symmetry forbids. Where it makes a site's atoms differ, the largest is given. An NQR line leaves out the hyperfine field of that order, which would split it.", "The remaining notes are on the crystal's structure and ground state.", "r²SCAN can give a metal moments that are too large, or that the real one lacks, and can choose the wrong order."], "caution": "Some of these results are doubtful; see the notes after them.", "structure": {"origin_choice": 2, "cell": {"a": 11.601}, "sites": [["Nb", "16c", 0, 0, 0], ["Nb", "48f", 0.4385, 0.125, 0.125], ["Co", "32e", 0.2076, 0.2076, 0.2076], ["N", "16d", 0.5, 0.5, 0.5]], "relaxed_in": "r²SCAN", "starting_structure": "a calculated one from the Materials Project"}, "values": {"sites": {"Nb1": {"Vzz_1e21_V_per_m2": 0.69, "asymmetry": 0.0, "Vzz_axis": "along ⟨111⟩", "isotope": "93Nb", "quadrupole_coupling_size_MHz": 5.33, "highest_NQR_line_MHz": 0.888}, "Nb2": {"Vzz_1e21_V_per_m2": 3.06, "asymmetry": 0.13, "Vzz_axis": "along ⟨100⟩", "isotope": "93Nb", "quadrupole_coupling_size_MHz": 23.7, "highest_NQR_line_MHz": 3.94}, "Co": {"Vzz_1e21_V_per_m2": 2.52, "asymmetry": 0.0, "isotope": "59Co", "quadrupole_coupling_size_MHz": 25.6, "highest_NQR_line_MHz": 5.48}, "N": {"Vzz_1e21_V_per_m2": 0.07, "asymmetry": 0.0, "isotope": "14N", "quadrupole_coupling_size_MHz": 0.037, "highest_NQR_line_MHz": 0.027}}}, "ground_state": {"method": "r²SCAN", "program": "dft", "energy_above_hull_meV_per_atom": 0, "magnetic_order": "ferromagnetic"}, "notes_on_the_results": {"notes": ["By Löwdin's projections, Nb1's d orbitals hold 4.46 electrons, and dxy + dx²−y² − (dxz + dyz)/2 − dz² is −0.11, with z along the axis of Vzz; Nb2's d orbitals hold 4.20 electrons, and dxy + dx²−y² − (dxz + dyz)/2 − dz² is −0.05, with z along the axis of Vzz. These counts move charge from anions to cations, so they compare only between sites with like neighbours, and to about 0.03 electron. A positive imbalance makes Vzz more positive, but uneven p orbitals, which aren't counted, often outweigh it.", "At Co and N, a coarser mesh of k-points may change the gradient by up to a quarter, or by 0.04 × 10²¹ V/m² where it is small."]}, "run_times": {"this_property": ["r²SCAN single point with electric field gradients, 2 runs (28 atoms, spin-polarised): 30 s (5×5×5 k-mesh) and 43 s (7×7×7 k-mesh) on 16 vCPUs (AMD EPYC).", "r²SCAN single point (28 atoms, 6×6×6 k-mesh, spin-polarised): 49 s on 16 vCPUs (AMD EPYC).", "Together these used 33 vCPU-minutes."]}}